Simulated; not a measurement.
{"property": "migration barrier of a dopant or an impurity", "host": "SiGe", "host_structure": "ordered zinc-blende", "guest": "F", "defect": "interstitial F", "charge": 1, "unpaired_electrons": 0, "choice_of_charge": "A rough first look in r²SCAN tried the charges +1 and −1. This one was taken as the lowest of those over part of the gap. It needn't be the stable one at a given Fermi level.", "definition": "The highest point of the lowest path that was found on which the guest can travel without end in at least one direction, counted from the defect's lowest form (a form is a relaxed local minimum), at a fixed charge and spin. As for diffusion in equilibrium, the path needn't pass through that form, though a guest that starts there has to get out of it first. The guest may take a host atom's site while that atom stays beside it (within 3.3 Å for the lowest form, unless the path has a lower one, and about 4.7 Å on the way, or 0.3 Å more in the larger cell). It leaves out the energy to form the defect, and any trapping at others.", "method": "Plane-wave PAW DFT in our DFT code, on the host's r²SCAN lattice, with the supercell fixed and all atoms free. Forms were relaxed from many starts and joined by climbing-image elastic bands, in r²SCAN at 420 eV, in 64 sites with 2×2×2 k-points. The search then went on from its low forms and hops in 216 sites with one mean-value k-point. In all it took 69 relaxations and 56 bands in r²SCAN. r²SCAN's barrier is from single points on the deciding structures, at 520 eV with 2×2×2 k-points. HSE06's adds to each of those the change from r²SCAN to HSE06 in the 64-site cell, where both relaxed the forms and the bands. HSE06 had no search of its own. The barrier has no spin polarisation. Single points at 420 eV, with the searches' k-points, then tested the lowest form and the highest saddle against r²SCAN's triplet and, if that lay under 2.5 eV above, against a start with opposite spins. Warnings about magnetism can come from those. A charged cell has a uniform background, and no correction, which would nearly cancel in a barrier. There is no zero-point, thermal, spin–orbit or added dispersion term.", "known_errors": "Against measured barriers of interstitials, r²SCAN missed 13 in covalent semiconductors, mostly silicon, by 0.11 eV on average (at worst 0.75 too low); 5 of H, Li and He in TiO₂, SnO₂ and In₂O₃ by 0.42 eV on average (at worst 1.15 too low); and 10 loosely measured ones, most in nitrides, by 0.43 eV on average (at worst 1.15 too low). HSE06 did about as well. None was of a halogen or in HfO₂, ZrO₂ or Al₂O₃, and a measured barrier can include trapping or be along a harder direction. The search can miss a lower form or path. A second one, with other random starts and twice the effort, moved 3 of 97 barriers by over 0.1 eV. VASP, on the same structures, came within 0.02 eV of 18 r²SCAN barriers of closed-shell defects in hosts with a gap, on average, and 0.11 at worst.", "doubts": ["Some of these results are doubtful; see the notes after them."], "migration_barrier_eV": {"r2SCAN": 1.07, "HSE06": 1.36}, "r2SCAN_barrier_is_for_travel": "in all three dimensions", "directions": {"about": "These are r²SCAN's as relaxed, and those by extent count from form A. Directions and planes are in the conventional cell, and stand for their equivalents, which together may span more dimensions than one path does. All but the lowest had a lighter search, and so are upper bounds.", "r2SCAN_barriers_by_extent_of_travel_eV": {"in all three dimensions": 0.92}}, "path": {"about": "Structures and energies here are r²SCAN's as relaxed, before the final single points, and energies count from form A. A letter stands for all of a form's copies by symmetry, and a hop may be taken either way. Up to five of the lowest forms are listed, with those on the path. Other atoms than those named may lie well off their sites.", "forms": {"A": {"r2SCAN_energy_eV": 0.0, "is": "F between the sites. Nearest to the guest are 1 Si at 1.68 Å and 1 Ge at 1.98 Å."}, "B": {"r2SCAN_energy_eV": -0.15, "is": "F between the sites. Nearest to the guest are 1 Si at 1.68 Å and 1 Ge at 1.98 Å."}, "C": {"r2SCAN_energy_eV": 0.46, "is": "F between the sites. Nearest to the guest are 1 Si at 1.82 Å."}, "D": {"r2SCAN_energy_eV": 0.98, "is": "F between the sites. Nearest to the guest are 4 Ge at 2.40 to 2.41 Å and 6 Si at 2.79 Å."}}, "hops": [{"hop": 1, "between": ["B", "C"], "largest_moves": "F by 1.9 Å", "r2SCAN_energies_along_it_eV": [-0.15, -0.15, -0.03, 0.4, 0.92, 0.46], "is_the_highest": true}, {"hop": 2, "between": ["C", "C"], "largest_moves": "F by 0.5 Å", "r2SCAN_energies_along_it_eV": [0.46, 0.53, 0.54, 0.52, 0.47]}], "a_sequence_of_hops_that_repeats": [1, 2, 1], "at_the_highest_saddle": "Nearest to the guest are 1 Si at 1.72 Å."}, "r2SCAN_as_relaxed_by_sites_in_the_supercell_eV": {"64": 1.06, "216": 1.06, "64, for the larger cell's form and saddle": 1.06}, "structures": {"about": "The cells are the host's r²SCAN ones. The atoms are those within 4.5 Å of the guest, in Å from it, as r²SCAN relaxed them. The saddle needn't lie beside the lowest form.", "space_group": "F-43m (216)", "conventional_cell_ang": [[5.545, 0.0, 0.0], [0.0, 5.545, 0.0], [0.0, 0.0, 5.545]], "supercell_ang": [[0.0, 0.0, 16.635], [16.635, 0.0, 0.0], [0.0, 16.635, 0.0]], "lowest_form": ["F 0.00 0.00 0.00", "Si 0.88 0.89 -1.12", "Ge -1.23 -1.22 0.95", "Ge 2.09 2.10 0.51", "Si 0.56 -2.32 2.05", "Si -2.33 0.58 2.05", "Ge 2.04 -0.80 -2.32", "Ge -0.81 2.05 -2.31", "Si -2.30 -2.29 -0.87", "Si 3.34 0.59 1.90", "Si 0.57 3.35 1.90", "Ge 1.94 -0.79 3.31", "Ge -0.81 1.95 3.31", "Si 3.34 -2.17 -0.84", "Si -2.19 3.35 -0.84", "Ge 1.94 -3.58 0.53", "Ge -3.60 1.95 0.53", "Si 0.57 -2.18 -3.62", "Si -2.19 0.58 -3.62", "Ge -0.80 -3.59 -2.23", "Ge -3.60 -0.79 -2.23"], "highest_saddle": ["F 0.00 0.00 0.00", "Si -1.16 -0.52 1.16", "Ge 0.40 -2.42 -0.40", "Si 1.68 -0.85 -1.68", "Ge 0.23 0.68 2.69", "Ge -2.69 0.68 -0.23", "Si 1.62 1.98 1.19", "Si -1.19 1.98 -1.62", "Ge 3.00 0.58 -0.23", "Ge 0.23 0.58 -3.00", "Ge 0.22 3.35 -0.22", "Ge -2.45 -2.16 2.45", "Si 1.65 -3.61 1.21", "Si -1.21 -3.61 -1.65", "Si 1.62 -0.78 3.97", "Si -3.97 -0.78 -1.62", "Ge 3.01 -2.15 2.55", "Ge -2.55 -2.15 -3.01"]}, "notes_on_the_results": {"doubts": ["At the lowest form or the saddle a carrier is only weakly bound, and spreads over much of the supercell."]}, "warnings_in_any_run_including_those_set_aside": {"cutoff_below_recommended": "The cutoff of 420 eV is below the recommended 500 eV.", "barrier_in_doubt": "The path is highest at an end point, so it has no barrier, to the accuracy of force_tolerance.", "neb_end_point": "The last end point has a residual force of 0.124 eV/Å, so the barrier from this end point is underestimated.", "lost_moment": "An atom or the cell lost its initial magnetic moment.", "gap_may_close": "The band gap may be spurious or overestimated because this calculation uses exact exchange with too few k-points.", "changed_filling": "Electrons may have switched bands or orbitals since an earlier SCF run.", "neb_electronic_states": "The barrier may be based on energies from two different electronic states."}, "run_times": ["a first look at one charge, with several r²SCAN relaxations side by side, in our DFT code (65 atoms): 322 s on 16 vCPUs (AMD EPYC).", "a stretch of the search, which is many r²SCAN relaxations and elastic bands, in our DFT code, 4 runs (65 to 217 atoms): 3,340 to 6,162 s each on 16 vCPUs (AMD EPYC).", "r²SCAN single point, in our DFT code, 2 runs (65 atoms): 45 to 51 s each on 16 vCPUs (AMD EPYC).", "r²SCAN single point, at the higher cutoff and on the finer mesh, in our DFT code, 3 runs (217 atoms): 335 to 452 s each on 16 vCPUs (AMD EPYC).", "relaxations in r²SCAN and then in HSE06, in our DFT code, 2 runs (65 atoms): 169 to 184 s each on 16 vCPUs (AMD EPYC).", "elastic bands in r²SCAN and then in HSE06, with their ends' relaxations, in our DFT code (65 atoms): 798 s on 16 vCPUs (AMD EPYC).", "HSE06 single point, in our DFT code (65 atoms): 151 s on 16 vCPUs (AMD EPYC).", "r²SCAN single points that test a closed shell against spin-polarised states, in our DFT code (217 atoms): 846 s on 16 vCPUs (AMD EPYC).", "r²SCAN and HSE06 single points that test a closed shell against spin-polarised states, in our DFT code, 2 runs (65 atoms): 705 to 971 s each on 16 vCPUs (AMD EPYC)."]}